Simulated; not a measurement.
{"formula": "Rb3NiO2", "space_group": "P4_12_12", "property": "Bader charges", "method": {"name": "r²SCAN, with Bader's analysis of the density", "program": "our DFT code", "known_error": "In our tests on over 100 crystals, our DFT code's and VASP's mean charges of an element differed by 0.01 e in the median, and by about 0.3 e at most, in perchlorates, where our DFT code's match a calculation with all the electrons."}, "notes": ["A Bader charge is not an oxidation state: in a salt it's usually smaller, and in an alloy it also counts how the atoms share the space.", "Our own script averages the atoms' charges, and gives any maximum of the density on a bond between two like atoms of a non-metal or metalloid to those atoms.", "The remaining notes are on the crystal's structure and ground state.", "r²SCAN can choose the wrong magnetic order, or give one to a crystal that really has none."], "caution": "The crystal's structure or ground state is in some doubt; see the notes after the results.", "structure": {"cell": {"a": 6.282, "c": 14.517}, "sites": [["Rb", "4a", 0.0361, 0.0361, 0], ["Rb", "8b", 0.0164, 0.4834, 0.6249], ["Ni", "4a", 0.5027, 0.5027, 0], ["O", "8b", 0.1928, 0.2015, 0.2412]], "relaxed_in": "r²SCAN", "starting_structure": "a calculated one from the Materials Project"}, "values": {"mean_charges_e": {"Rb": 0.78, "Ni": 0.29, "O": -1.32}, "mean_basin_volumes_Å3": {"Rb": 27.0, "Ni": 26.2, "O": 18.1}}, "ground_state": {"method": "r²SCAN", "program": "our DFT code", "energy_above_hull_meV_per_atom": 0, "magnetic_order": "ferromagnetic", "kind_of_order_is_decided_in_this_method": false}, "notes_on_the_results": {"notes": ["The remaining notes are on the crystal's structure and ground state.", "The magnetic order is undecided, since the lowest states are too close to rank with confidence.", "The gap depends on the order: in r²SCAN and on the same k-points, another state, with opposed spins and no net moment, has a gap that is 0.12 eV wider.", "Without a U, the gap in r²SCAN of a compound with moments on an open d shell can be several times too narrow."]}, "run_times": {"this_property": ["Our DFT code, r²SCAN single point with Bader charges (24 atoms, 108 k-points, spin-polarised): 56 s on 16 vCPUs (AMD EPYC)."]}}